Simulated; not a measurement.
{"material": "amorphous HfO₂", "defect": "Al in place of Hf", "method": "These results are calculated by density functional theory, in the hybrid HSE06 unless a key names another functional. The film is modelled by 6 periodic cells, with no surface, which were chosen from 12 for a low energy and a wide gap. First the learned potential PET-MAD-S 1.6 quenched them from the melt at about 70 K/ps, with springs to keep hot anions from pairing. r²SCAN then aged each by keeping whichever of over 100 local disturbances lowered it, and r²SCAN+rVV10 relaxed it to zero stress. Plain r²SCAN then relaxed its atoms once more. Each site is a random Hf atom of a cell. The film only relaxes about the defect, and isn't melted or annealed with it, so an impurity that was there during growth may be bonded otherwise. Our plane-wave PAW DFT code relaxed each charge at fixed volume and spin, first in r²SCAN (500 eV) from distorted starts and from the neighbouring charges' structures, and then in HSE06 (450 eV) from the best of those, at Γ. Spin–orbit coupling and zero-point motion are left out. Charged cells have Kumagai and Oba's correction, and vertical levels that of Gake et al., both in our own code, with the film's dielectric constants from perturbation theory in r²SCAN, at Γ in one to three of its cells.", "known_error": "In our tests, mostly on vacancies, H and main-group guests in oxides and nitrides, a site's thermodynamic level in HSE06 moved by 0.05 eV in VASP at the same structures (root mean square), by 0.2 in a cell four times as large, and by 0.2 with 60% more starts, which moved a mean of six sites by 0.1. Most hardly moved, and a few by 1 eV or more. Those starts moved HSE06's vertical levels by 0.4 eV, and formation energies in both HSE06 and r²SCAN by 0.2, apart from two sites in Si₃N₄. Where we compared them, HSE06's gaps of such cells lay from about 1.5 eV under measured ones (SiO₂ and AlN) to about 1 over (Nb₂O₅), so whether a level near an edge is in a real film's gap isn't settled.", "check_against_measurements": "In HSE06, eleven vertical levels in amorphous oxides were 0.9 eV from measured absorption, photoemission and detrapping energies (root mean square), which misses our bar of 0.6, though an absorption also has the attraction that these leave out. The error in a change was 1.2 eV, against 2.1 for predicting none. HSE06's thermodynamic levels in two silicate glasses failed against redox potentials in melts: under 80% of pairs were in order, and changes were worse than predicting none. A melt compensates each charge and these cells don't, and the errors follow the defect's charge, by about 1 eV for each unit.", "definitions": "A level is the Fermi level at which two relaxed charges are equal in energy, whatever barrier lies between them. A vertical level keeps the atoms of its first charge, and has no attraction between electron and hole. Each method's edges are its own highest filled and lowest empty levels of the same cell with nothing added. They can be tail states, and they and the film's own traps can lie on the miscoordinated atoms that a fast quench leaves. U is the level at which a charge gains an electron less that at which it loses one. It is given only at sites where every carrier is on or beside the defect, and the spin on the Al changes in both steps with no bond between anions made or broken, so its mean needn't be the difference of the mean levels. A carrier counts as spread if under about half of it lies in a sphere of 15 atoms' volume. So small a cell can't hold a shallow, hydrogen-like state. A state with no unpaired electron is spin-restricted. Each method has its own state of each charge, which is the lowest that it found, except that one with a spread carrier has to be 0.7 eV lower to count, and one with a carrier trapped elsewhere 0.5 eV. Charges that weren't tried can be lower, as the film itself can trap further carriers. A bond is any contact within 0.45 Å of the covalent radii's sum that no third atom bridges at over 80°. Formation energies have the Fermi level at the method's own valence edge, and exchange atoms with fcc Al and hcp Hf. They leave out what the glass itself gained, where undoing the defect shows a gain. If the Al held all the change, its formal valence would be the charge plus 4. An atom's spin or share is that in its Voronoi cell.", "charges_tried": ["0", "−1"], "site": "5 of 6", "place_angstrom": [6.66, 0.23, 1.15], "bonds_of_the_Hf_that_was_there_in_r2scan": "O at 2.00, O at 2.01, O at 2.06, O at 2.10, O at 2.15, O at 2.24, O at 2.26 Å", "the_host_cells_atoms_by_number_of_bonds_in_r2scan": {"Hf": {"5": 1, "6": 17, "7": 16, "8": 1, "9": 1}, "O": {"2": 2, "3": 48, "4": 22}}, "structure_before_relaxing_made_from_the_r2scan_host": {"lattice_angstrom": [[11.121, 0.202, -0.323], [0.203, 11.042, -0.149], [-0.323, -0.149, 10.817]], "positions_angstrom": {"Hf1": [4.98, 5.27, 3.17], "Hf2": [10.66, 5.91, 9.07], "Hf3": [10.78, 9.32, 4.62], "Hf4": [8.72, 0.39, 9.89], "Hf5": [2.32, 7.56, 9.04], "Hf6": [1.1, 0.61, 3.82], "Hf7": [5.89, 2.84, 9.09], "Hf8": [9.4, 3.11, 7.99], "Hf9": [2.0, 3.44, 8.98], "Hf10": [10.93, 4.09, 4.29], "Hf11": [3.6, 10.79, 1.56], "Hf12": [7.27, 9.58, 3.83], "Hf13": [7.41, 6.51, 8.43], "Hf14": [3.95, 2.83, 0.96], "Hf15": [3.06, 3.45, 5.33], "Hf16": [5.07, 8.08, 0.46], "Hf17": [4.77, 7.04, 6.09], "Hf18": [9.9, 5.91, 1.85], "Hf19": [1.32, 6.04, 6.31], "Hf20": [1.15, 1.34, 0.29], "Hf21": [9.69, 2.65, 1.61], "Hf22": [2.74, 8.35, 3.7], "Hf23": [10.43, 8.99, 8.41], "Hf24": [2.11, 5.66, 0.87], "Hf25": [8.87, 1.4, 5.24], "Hf26": [3.83, 10.67, 5.91], "Hf27": [0.79, 0.04, 7.75], "Hf28": [7.2, 9.42, 6.94], "Hf29": [5.41, 1.33, 4.02], "Hf30": [8.52, 8.48, 0.38], "Hf31": [6.93, 5.32, 0.62], "Hf32": [4.43, 10.72, 9.2], "Hf33": [6.43, 3.91, 5.71], "Hf34": [0.59, 8.79, 1.26], "Hf35": [8.18, 6.65, 5.09], "O36": [8.67, 4.35, 1.07], "O37": [10.14, 7.97, 1.64], "O38": [5.57, 1.1, 10.1], "O39": [9.6, 5.77, 3.84], "O40": [1.12, 7.64, 5.08], "O41": [0.56, 7.69, 10.29], "O42": [5.56, 6.47, 1.66], "O43": [5.19, 10.17, 0.38], "O44": [9.01, 8.42, 4.2], "O45": [1.25, 2.38, 4.8], "O46": [3.94, 3.25, 9.78], "O47": [5.96, 7.8, 7.59], "O48": [0.91, 9.47, 3.23], "O49": [6.46, 4.76, 9.46], "O50": [1.7, 5.43, 9.55], "O51": [2.92, 0.15, 7.9], "O52": [0.31, 6.98, 7.92], "O53": [10.58, -0.02, 9.11], "O54": [3.12, 10.57, 3.61], "O55": [3.07, 6.75, 7.3], "O56": [9.07, 7.45, 9.44], "O57": [3.5, 6.95, 0.02], "O58": [9.49, 2.67, 3.74], "O59": [3.82, 1.52, 5.39], "O60": [0.0, 3.83, 8.78], "O61": [4.81, 3.33, 3.99], "O62": [5.56, 10.47, 4.6], "O63": [1.73, 7.18, 2.15], "O64": [0.06, 5.55, 0.54], "O65": [4.97, 1.23, 2.02], "O66": [7.13, 9.21, 1.81], "O67": [4.55, 5.03, 5.66], "O68": [10.21, 1.58, 6.78], "O69": [8.44, 3.38, 6.28], "O70": [6.57, 8.01, 5.03], "O71": [6.51, 7.24, 10.26], "O72": [10.36, 2.31, -0.39], "O73": [5.53, 10.49, 7.42], "O74": [10.8, 5.14, 6.0], "O75": [7.87, 2.03, 8.84], "O76": [2.0, 3.34, 0.27], "O77": [7.16, 0.42, 3.14], "O78": [8.53, 7.67, 6.91], "O79": [7.39, 10.06, 10.35], "O80": [1.75, 4.89, 4.66], "O81": [3.7, 8.69, 5.56], "O82": [8.36, -1.0, 8.35], "O83": [6.99, 5.67, 6.59], "O84": [2.42, 1.56, 2.18], "O85": [3.38, 4.58, 2.01], "O86": [4.05, 6.82, 4.01], "O87": [1.18, 1.61, 9.02], "O88": [6.84, 5.29, 4.09], "O89": [5.77, 3.83, 1.31], "O90": [3.92, 8.78, 2.04], "O91": [2.39, 3.99, 7.09], "O92": [8.87, 5.04, 8.53], "O93": [8.27, 1.39, 0.86], "O94": [10.12, 9.84, -0.04], "O95": [8.08, 10.58, 5.48], "O96": [11.11, 1.24, 1.8], "O97": [1.44, 9.28, 8.47], "O98": [1.82, 10.35, 0.72], "O99": [5.49, 3.0, 7.24], "O100": [10.67, 9.74, 6.53], "O101": [1.69, 10.79, 5.66], "O102": [6.91, 2.06, 5.01], "O103": [10.45, 11.26, 4.11], "O104": [3.31, 0.96, -0.1], "O105": [8.13, 6.72, 1.45], "O106": [3.96, 8.71, 9.39], "O107": [11.02, 4.19, 2.27], "Al108": [6.66, 0.23, 1.15]}}, "gap_in_hse06_ev": 5.72, "gap_in_r2scan_ev": 4.56, "levels": [{"charges": "0/−1", "above_valence_edge_in_hse06_ev": 0.84, "below_conduction_edge_in_hse06_ev": 4.87, "above_valence_edge_in_r2scan_ev": 0.2, "notes_on_hse06": ["Here the spin changes on the atoms beside the Al, and hardly on the Al itself."]}], "vertical_levels": [{"from_charge": "0", "to_charge": "−1", "above_valence_edge_in_hse06_ev": 2.39, "below_conduction_edge_in_hse06_ev": 3.33}], "states_in_hse06": [{"charge": "0", "unpaired_electrons": 1, "carriers": "on or beside the defect", "lowest_of_the_charges_tried_at_fermi_levels": "below 0.84 eV", "formation_energy_in_r2scan_ev": 3.73, "bonds_of_the_added_Al": "O at 1.84, O at 1.86, O at 1.90, O at 1.92, O at 1.95, O at 1.98 Å", "atoms_with_most_spin": [{"atom": "O79", "spin": 0.7, "from_the_added_atom_angstrom": 1.9, "bonds": "Al at 1.90, Hf at 2.12, Hf at 2.20 Å"}, {"atom": "O94", "spin": 0.2, "from_the_added_atom_angstrom": 3.6, "bonds": "Hf at 2.11, Hf at 2.13, Hf at 2.24 Å"}], "other_minima": [{"uncorrected_energy_over_this_in_hse06_ev": -0.17, "unpaired_electrons": 1, "carriers": "some trapped elsewhere in the film"}, {"uncorrected_energy_over_this_in_hse06_ev": 0.21, "unpaired_electrons": 1}, {"uncorrected_energy_over_this_in_hse06_ev": 0.26, "unpaired_electrons": 1}], "unpaired_electrons_tried_in_either_method": [1], "starts": {"HSE06": 5, "r²SCAN": 11}, "largest_force_ev_per_angstrom": 0.018, "relaxed_positions_of_atoms_that_moved_over_0.15_angstrom": {"Hf12": [7.18, 9.48, 3.69], "Hf14": [3.97, 2.77, 0.81], "Hf16": [5.21, 8.1, 0.56], "Hf18": [9.92, 5.76, 1.81], "Hf21": [9.57, 2.53, 1.73], "Hf31": [6.96, 5.18, 0.52], "O36": [8.45, 4.24, 1.57], "O38": [5.69, 0.95, 10.02], "O42": [5.7, 6.25, 1.62], "O43": [5.41, 10.21, 0.48], "O46": [3.84, 3.03, 9.57], "O56": [9.12, 7.58, 9.31], "O58": [9.59, 2.62, 3.84], "O64": [0.2, 5.54, 0.62], "O65": [5.01, 1.32, 1.9], "O66": [7.1, 8.51, 1.9], "O71": [6.48, 7.39, 10.19], "O72": [10.32, 2.24, -0.26], "O77": [6.93, 0.14, 2.8], "O79": [7.44, 10.12, 10.71], "O82": [8.21, -0.95, 8.43], "O85": [3.6, 4.55, 1.9], "O89": [5.9, 3.49, 0.55], "O93": [8.11, 1.44, 0.89], "O94": [9.94, 9.92, 0.18], "O102": [7.01, 2.07, 4.76], "O105": [8.64, 6.3, 0.37], "O106": [3.93, 8.76, 9.55], "Al108": [6.53, 0.49, 1.01]}}, {"charge": "−1", "unpaired_electrons": 0, "lowest_of_the_charges_tried_at_fermi_levels": "above 0.84 eV", "formation_energy_in_r2scan_ev": 3.94, "correction_included_in_hse06_ev": 0.37, "bonds_of_the_added_Al": "O at 1.81, O at 1.87, O at 1.88, O at 1.91, O at 1.97, O at 2.04 Å", "other_minima": [{"uncorrected_energy_over_this_in_hse06_ev": 0.18, "unpaired_electrons": 0}], "unpaired_electrons_tried_in_either_method": [0], "starts": {"HSE06": 2, "r²SCAN": 9}, "largest_force_ev_per_angstrom": 0.035, "relaxed_positions_of_atoms_that_moved_over_0.15_angstrom": {"Hf4": [8.61, 0.4, 10.01], "Hf12": [7.18, 9.48, 3.68], "Hf14": [3.97, 2.76, 0.77], "Hf16": [5.21, 8.12, 0.56], "Hf21": [9.55, 2.57, 1.7], "O36": [8.44, 4.29, 1.54], "O42": [5.69, 6.27, 1.64], "O43": [5.33, 10.21, 0.5], "O46": [3.84, 3.05, 9.54], "O49": [6.44, 4.82, 9.32], "O56": [9.13, 7.54, 9.26], "O66": [7.09, 8.53, 1.88], "O69": [8.38, 3.25, 6.36], "O71": [6.46, 7.37, 10.17], "O77": [6.9, 0.14, 2.79], "O79": [7.42, 10.14, 10.7], "O85": [3.59, 4.54, 1.89], "O89": [5.88, 3.54, 0.55], "O93": [8.08, 1.48, 0.91], "O102": [7.02, 2.1, 4.72], "O105": [8.62, 6.36, 0.37], "Al108": [6.53, 0.42, 0.97]}}]}